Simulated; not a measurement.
{"formula": "CaMgSi", "space_group": "Pnma", "property": "elastic stiffness", "method": {"name": "r²SCAN, from the stresses under strains of about 1% with the atoms relaxed, at 0 K", "program": "dft", "known_error": "In our tests of r²SCAN on semiconductors and insulators without moments, the bulk modulus was typically 6% from the measured one (167 crystals), and the shear modulus 4%, mostly too high (57)."}, "notes": ["The constants are the independent ones, in Voigt's notation, with x along a and y in the plane of a and b.", "The first three moduli are a polycrystal's, as Hill's means of Reuss's and Voigt's bounds, and they give the sound speeds and the Debye temperature. The hydrostatic bulk modulus is a single crystal's, in the limit of zero pressure. The minimum conductivity is Cahill's estimate of what vibrations alone would carry in the same solid fully disordered, at high temperature, and isn't the crystal's.", "An elastically stable crystal can still have unstable vibrations."], "caution": "The crystal's structure or ground state is in some doubt; see the notes after the results.", "values": {"bulk_modulus_GPa": 53.3, "shear_modulus_GPa": 44.2, "young_modulus_GPa": 104, "poisson_ratio": 0.18, "elastically_stable": true, "elastic_constants_GPa": {"C11": 116, "C12": 19.3, "C13": 21.3, "C22": 120, "C23": 36.4, "C33": 92.5, "C44": 53.3, "C55": 41.7, "C66": 45.4}, "density_g_per_cm3": 2.24, "hydrostatic_bulk_modulus_GPa": 53.1, "bulk_modulus_bounds_GPa": [53.1, 53.6], "shear_modulus_bounds_GPa": [43.6, 44.8], "universal_anisotropy_index": 0.15, "bulk_over_shear_modulus": 1.21, "young_moduli_along_x_y_z_GPa": [110, 104, 79.3], "linear_compressibilities_along_x_y_z_per_TPa": [6.42, 5.09, 7.33], "longitudinal_sound_speed_km_per_s": 7.07, "transverse_sound_speed_km_per_s": 4.44, "mean_sound_speed_km_per_s": 4.89, "debye_temperature_K": 513, "minimum_lattice_thermal_conductivity_W_per_m_K": 1.1}, "structure": {"cell": {"a": 7.472, "b": 4.425, "c": 8.275}, "sites": [["Ca", "4c", 0.0188, 0.25, 0.181], ["Mg", "4c", 0.1434, 0.25, 0.5638], ["Si", "4c", 0.2709, 0.25, 0.886]], "relaxed_in": "r²SCAN", "starting_structure": "a measured one from the Crystallography Open Database"}, "ground_state": {"method": "r²SCAN", "program": "dft", "energy_above_hull_meV_per_atom": 0, "magnetic_order": "none"}, "notes_on_the_results": {"notes": ["The remaining notes are on the crystal's structure and ground state.", "Learned potentials relaxed some other structures of this formula and put them higher, and DFT didn't calculate them, so one may still be lower.", "In r²SCAN, a gap as narrow as this crystal's is often half the real one, or less."]}, "run_times": {"this_property": ["r²SCAN relaxation in a fixed cell for the elastic constants, 6 runs (12 atoms, 728 k-points): from 34 s (3 steps) to 2.5 min (4 steps) on 16 vCPUs, summing to 6.7 min."]}}